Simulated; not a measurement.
{"formula": "InAsS", "space_group": "P2_1/m", "property": "shifts of the vibrations at Γ with pressure", "method": {"name": "harmonic modes at Γ, from force constants by displacements in r²SCAN+rVV10, in cells with 2% less and more volume, with the shape and atoms relaxed", "program": "The DFT code, with our own scripts for the modes and their slopes", "known_error": "In our only test on a metal, Sb, the slope was nearly twice the measured one, while in 14 insulators without moments, half of 62 measured slopes, all under 10 cm⁻¹ per GPa, were met within 0.4."}, "notes": ["A Grüneisen parameter is −d ln ν/d ln V, and a slope is that times the frequency over the bulk modulus, both at zero pressure and 0 K.", "Under 50 cm⁻¹ neither a Grüneisen parameter nor a slope counts as a value, since a small error in the forces can change them much.", "In our tests, two codes' Grüneisen parameters differed by up to 0.15 for lines above 170 cm⁻¹, and mostly by up to 0.4 for those from 90 to 150, and none under 90 was compared. For a line near 90 cm⁻¹ that pressure softens fast, they were −5.9 and −4.4.", "In our tests on 20 non-magnetic metals in r²SCAN, 1.5 times the k-points along each axis changed the highest line's Grüneisen parameter by 3% or less in 18, and by 10 and 14% in the other two.", "The cell's angles change too, so the axes' changes needn't add up to the volume's.", "The k-points can move a metal's low modes far: in our tests a denser mesh raised one by half in one metal, and made a large imaginary one real in another."], "caution": "Some of these results are doubtful; see the notes after them.", "structure": {"cell": {"a": 3.993, "b": 3.859, "c": 8.482, "beta": 94.36}, "sites": [["In", "2e", 0.2771, 0.25, 0.1715], ["As", "2e", 0.2983, 0.25, 0.485], ["S", "2e", 0.2272, 0.25, 0.8705]], "relaxed_in": "r²SCAN+rVV10", "starting_structure": "a calculated one from the Alexandria database"}, "values": {"highest_mode_slope_cm-1_per_GPa": 2.4, "highest_mode_gruneisen_parameter": 0.48, "least_gruneisen_parameter_of_modes_from_50_cm-1": -0.2, "modes": [{"frequency_cm-1": 20, "symmetry": "Bu", "allowed_in": "infrared", "gruneisen_parameter": null, "slope_cm-1_per_GPa": null, "kinetic_energy_and_motion": "In 48%, As 40%"}, {"frequency_cm-1": 22, "symmetry": "Ag", "allowed_in": "Raman", "gruneisen_parameter": null, "slope_cm-1_per_GPa": null, "kinetic_energy_and_motion": "In 99%"}, {"frequency_cm-1": 34, "symmetry": "Bg", "allowed_in": "Raman", "gruneisen_parameter": null, "slope_cm-1_per_GPa": null, "kinetic_energy_and_motion": "In 99%"}, {"frequency_cm-1": 39, "symmetry": "Au", "allowed_in": "infrared", "gruneisen_parameter": null, "slope_cm-1_per_GPa": null, "kinetic_energy_and_motion": "As 48%, In 47%"}, {"frequency_cm-1": 100, "symmetry": "Bu", "allowed_in": "infrared", "gruneisen_parameter": 5.3, "slope_cm-1_per_GPa": 9.1, "kinetic_energy_and_motion": "S 74%, As 26%; stretches In–S"}, {"frequency_cm-1": 106, "symmetry": "Au", "allowed_in": "infrared", "gruneisen_parameter": 5.0, "slope_cm-1_per_GPa": 9.0, "kinetic_energy_and_motion": "S 80%, As 18%; stretches In–S"}, {"frequency_cm-1": 124, "symmetry": "Ag", "allowed_in": "Raman", "gruneisen_parameter": 0.4, "slope_cm-1_per_GPa": 0.8, "kinetic_energy_and_motion": "In 67%, As 28%"}, {"frequency_cm-1": 132, "symmetry": "Bg", "allowed_in": "Raman", "gruneisen_parameter": -0.2, "slope_cm-1_per_GPa": -0.5, "kinetic_energy_and_motion": "As 98%; stretches As–As"}, {"frequency_cm-1": 178, "symmetry": "Bu", "allowed_in": "infrared", "gruneisen_parameter": 1.33, "slope_cm-1_per_GPa": 4.0, "kinetic_energy_and_motion": "As 64%, S 19%, In 17%"}, {"frequency_cm-1": 214, "symmetry": "Ag", "allowed_in": "Raman", "gruneisen_parameter": 0.4, "slope_cm-1_per_GPa": 1.5, "kinetic_energy_and_motion": "As 58%, S 30%"}, {"frequency_cm-1": 215, "symmetry": "Ag", "allowed_in": "Raman", "gruneisen_parameter": 0.09, "slope_cm-1_per_GPa": 0.3, "kinetic_energy_and_motion": "As 78%"}, {"frequency_cm-1": 223, "symmetry": "Bg", "allowed_in": "Raman", "gruneisen_parameter": 1.79, "slope_cm-1_per_GPa": 6.8, "kinetic_energy_and_motion": "S 97%; stretches In–S"}, {"frequency_cm-1": 236, "symmetry": "Ag", "allowed_in": "Raman", "gruneisen_parameter": 0.95, "slope_cm-1_per_GPa": 3.8, "kinetic_energy_and_motion": "S 68%, As 30%; stretches In–S"}, {"frequency_cm-1": 260, "symmetry": "Bu", "allowed_in": "infrared", "gruneisen_parameter": -0.06, "slope_cm-1_per_GPa": -0.3, "kinetic_energy_and_motion": "S 66%, In 31%; stretches In–S"}, {"frequency_cm-1": 289, "symmetry": "Ag", "allowed_in": "Raman", "gruneisen_parameter": 0.48, "slope_cm-1_per_GPa": 2.4, "kinetic_energy_and_motion": "S 81%; stretches In–S"}], "bulk_modulus_GPa": 59, "percent_change_of_axes_for_1_percent_of_volume": {"a": 0.49, "b": 0.29, "c": 0.25}}, "ground_state": {"method": "r²SCAN+rVV10", "program": "dft", "energy_above_hull_meV_per_atom": 47, "magnetic_order": "none"}, "notes_on_the_results": {"notes": ["The line at 20 cm⁻¹ would turn imaginary within the range of volume, so its slope holds only close to the relaxed crystal.", "If it's really a metal, free electrons largely hide the infrared lines.", "In its harmonic spectrum, by frozen waves, a mode at Γ or on the zone's boundary is too soft, beside the calculation's noise, to be sure of its frequency or that it's real.", "The remaining notes are on the crystal's structure and ground state.", "The crystal's strongest bonds, judged by their lengths, formed layers before its relaxation, and now form a three-dimensional network.", "Started from a learned potential's guess instead, DFT relaxes the crystal into another form, with space group P2_1/m and 23.85 Å³ per atom, which is 15 meV per atom lower, and which the energy above the hull doesn't count."]}, "run_times": {"this_property": ["r²SCAN+rVV10 relaxation in a fixed cell, 9 runs (6 atoms, 700 k-points): from 10 s (3 steps) to 20 s (7 steps) on 16 vCPUs, summing to 2.4 min.", "r²SCAN+rVV10 finite-difference Γ-point phonons with their ground state, 3 runs (6 atoms, 700 k-points): 1.8 to 4.7 min each on 16 vCPUs, summing to 9.1 min.", "Together these used 3.1 vCPU-hours."]}}